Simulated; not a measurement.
{"molecule": "TePhCl", "what": "The cross section and rate for the ionisation of chloro(phenyl)tellurium by electrons, with its polarisability, in the gas", "formula": "C6H5ClTe", "ligands": {"Ph": "phenyl"}, "about": "Each species is calculated as one molecule in vacuum, in its lowest form found. Molecules are chosen to fill series, and some have never been made.", "series": ["The ions of MPhCl, in the gas", "The ions of TeClX, in the gas", "The ions of TePhX, in the gas", "The ions of TePh₂₋ₙClₙ, in the gas"], "method": {"structure": "The lowest form found of the neutral, a singlet, from starts that the learned potential OrbMol-v2 proposed. It was relaxed in ωB97X-D3(BJ), in PySCF.", "cross_section": "The binary-encounter-Bethe (BEB) model of Kim and Rudd (Phys. Rev. A 50, 3954), a formula with no fitted constant, on the binding and kinetic energies of Hartree–Fock orbitals from PySCF 2.15.1. Those are in def2-TZVP. The level with the largest share (93%) of the orbital that ωB97X-D3(BJ)'s ion lacks is moved to ωB97M-V's vertical ionisation energy, as is any that lies above that, and the others keep Hartree–Fock's energies, which are often too deep. The rates depend strongly on those levels, so they're rougher than the peak. It's the total over all the ions that a collision gives, but leaves out excitation followed by autoionisation. Orbitals of like energies are listed together. Atoms beyond Ne have that basis uncontracted, and SBKJC core potentials, after Huo and Kim (Chem. Phys. Lett. 319, 576). Ionisation from those cores is left out.", "on_G₀W₀'s_levels": "The same sum, on ωB97X-D3(BJ)'s orbitals in that basis, with their binding energies from PySCF's G₀W₀ (density-fitted, by analytic continuation), and with no level moved. Each estimates a band of the photoelectron spectrum, without spin–orbit coupling, though beyond about 20 eV a real band often breaks up into satellites. Levels that DFT puts deeper than 40 eV only keep DFT's energies, and are marked so. A level's make-up is Löwdin's, in the free atoms' orbitals.", "dipole_and_polarisability": "ωB97M-V without its VV10 term, in PySCF, with all electrons in x2c-TZVPPall and diffuse functions. The polarisability is the electronic part alone, from the dipole in small static fields."}, "checks_against_measurements": ["On 13 measured peak cross sections of main-group molecules (etchants, CO2 and halides of Si, Ga, Ge and Sn), BEB on Hartree–Fock's levels is off by a mean of 1.54 Å² (20.6%), and it misses the limits that were set beforehand (20% in values, 50% in their differences, and 85% of those with the right sign). Its mean signed error is -9.8%, and its largest is 3.71 Å². Its differences between related molecules are 38% off, and 10 of the 11 that are clearly not zero have the right sign. On those 13, BEB on G₀W₀'s levels is off by 22.7%, and misses the limits too. On 7 more (alcohols, oxides of nitrogen and C2H2), which are too few to judge, the two are off by 12.5% and 20.6%, or 16.1% and 19.5% with a rough value for SiMe4.", "The rates, and the cross sections away from the peak, aren't checked.", "On 240 measured photoelectron bands up to 20 eV, of 50 small closed-shell molecules with no metal (matched in order), G₀W₀ is off by a mean of 0.24 eV (1.6%) and at most 1.0 eV, which passes the limit of 3% that was set beforehand. On 58 measured first bands of closed shells, many with heavy atoms, G₀W₀ is off by a mean of 0.15 eV (1.3%) and at most 0.5 eV, which passes the limit of 3% that was set beforehand. Radicals' aren't checked.", "On 16 measured polarisabilities (of hydrides, halides, three metallocenes and OsO4), ωB97M-V is off by a mean of 0.31 Å³ (3.6%), which passes the limit of 6% that was set beforehand, as do its trends. It had no case like this one, so this counts as unchecked."], "vertical_ionisation_energy_eV": {"ωB97M-V": 8.2, "PBE0-D3(BJ)": 8.07, "r²SCAN-D4": 7.97, "B2GP-PLYP-D3(BJ)": 8.12, "CCSD(T)": 8.21}, "Hartree–Fock_orbitals_[binding_eV,kinetic_eV,electrons]": [[8.4, 15.2, 2, "moved to the ionisation energy"], [9.7, 28.0, 4], [11.2, 26.2, 2], [12.8, 21.3, 4], [13.4, 26.7, 2], [13.9, 37.3, 2], [14.3, 22.8, 2], [15.4, 31.8, 2], [16.4, 32.1, 2], [17.4, 33.2, 2], [17.4, 39.3, 2], [19.1, 26.6, 2], [21.2, 24.1, 2], [22.9, 38.8, 2], [23.2, 30.9, 2], [28.0, 41.2, 4], [29.4, 14.7, 2], [31.8, 38.8, 2], [306.3, 435.9, 12]], "BEB_cross_section_Å²": {"10 eV": 0.688, "12 eV": 2.01, "15 eV": 4.5, "20 eV": 8.93, "30 eV": 15.0, "50 eV": 19.7, "70 eV": 20.4, "100 eV": 19.4, "200 eV": 15.0, "500 eV": 8.59, "1000 eV": 5.16}, "its_peak": {"eV": 68, "Å²": 20.4}, "BEB_rate_coefficient_for_Maxwellian_electrons_m³_per_s": {"kT = 2 eV": {"value": 1e-15, "with_the_methods'_highest_and_lowest_ionisation_energies": [1e-15, 1.1e-15]}, "kT = 3 eV": {"value": 6.5e-15, "with_the_methods'_highest_and_lowest_ionisation_energies": [6.5e-15, 6.9e-15]}, "kT = 5 eV": {"value": 3.5e-14, "with_the_methods'_highest_and_lowest_ionisation_energies": [3.5e-14, 3.6e-14]}, "kT = 10 eV": {"value": 1.6e-13, "with_the_methods'_highest_and_lowest_ionisation_energies": [1.6e-13, 1.6e-13]}}, "on_G₀W₀'s_levels": {"G₀W₀_levels_[binding_eV,kinetic_eV,electrons,make-up]": [[8.2, 16.1, 2, "83% Te 5p"], [9.6, 30.0, 4, "94% C 2p"], [10.5, 27.7, 2, "43% Cl 3p, 26% C 2p"], [11.8, 21.0, 2, "85% Cl 3p"], [12.0, 24.5, 2, "53% Cl 3p, 23% C 2p"], [12.6, 25.1, 2, "43% Cl 3p, 27% C 2p"], [12.7, 37.9, 2, "69% C 2p, 29% H 1s"], [13.2, 24.6, 2, "86% C 2p"], [14.0, 30.8, 2, "57% C 2p"], [14.9, 33.0, 2, "72% C 2p, 25% H 1s"], [15.4, 39.4, 2, "95% C 2p"], [15.8, 34.4, 2, "43% C 2p, 35% H 1s"], [17.3, 26.8, 2, "54% C 2p, 24% H 1s"], [18.9, 30.8, 2, "42% C 2p, 21% Te 5s"], [20.0, 39.4, 2, "52% C 2p, 30% C 2s"], [20.3, 25.6, 2, "33% C 2p, 32% Te 5s"], [23.9, 41.7, 4, "57% C 2s, 26% C 2p"], [24.8, 14.5, 2, "75% Cl 3s"], [26.7, 39.1, 2, "72% C 2s"], [280.3, 435.4, 12, "99% C 1s", "DFT's"]], "BEB_cross_section_Å²": {"10 eV": 0.701, "12 eV": 2.11, "15 eV": 5.21, "20 eV": 10.3, "30 eV": 17.2, "50 eV": 22.2, "70 eV": 22.8, "100 eV": 21.6, "200 eV": 16.5, "500 eV": 9.43, "1000 eV": 5.65}, "its_peak": {"eV": 66, "Å²": 22.8}, "BEB_rate_coefficient_for_Maxwellian_electrons_m³_per_s": {"kT = 2 eV": 1.1e-15, "kT = 3 eV": 7.3e-15, "kT = 5 eV": 4e-14, "kT = 10 eV": 1.8e-13}, "agreement": "Its first level, at 8.15 eV, is within 1% of ωB97M-V's vertical ionisation energy without its spin–orbit shift. Its peak is 12% above that on Hartree–Fock's levels, and its rate at kT = 3 eV is 13% above theirs."}, "in_ωB97M-V": {"dipole_moment_D": 2.96, "mean_polarisability_Å³": 18.7}, "atoms_in_ωB97X-D3(BJ)_Å": "Te 0.000 0.000 0.000; C -0.902 2.476 1.514; C -1.675 3.216 2.410; C -2.697 2.593 3.130; C -2.948 1.230 2.958; C -2.177 0.486 2.064; C -1.152 1.108 1.340; H -0.099 2.958 0.950; H -1.478 4.283 2.546; H -3.300 3.175 3.833; H -3.748 0.744 3.524; H -2.367 -0.582 1.931; Cl 1.666 -0.586 1.527", "run_times": ["ωB97X-D3(BJ) relaxations of a neutral species, with its vibrations, and its single points in four functionals and with spin–orbit coupling, and its ions at that structure, its Hartree–Fock orbitals and its dipole in small fields, in PySCF (13 atoms): 633 s on 8 vCPUs (Intel Xeon).", "ωB97X-D3(BJ) single points of a neutral and its cation, with the neutral's Hartree–Fock orbitals and G0W0 levels, in PySCF (13 atoms): 408 s on 8 vCPUs (AMD EPYC)."]}